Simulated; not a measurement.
{"formula": "C15H8BrNS2", "space_group": "P-1", "property": "relaxed structure and formation energy", "method": {"name": "r²SCAN+rVV10", "program": "dft", "known_error": "On molecular and organic crystals with hydrogen in our tests, none with a Hubbard U, it put 14 formation energies 0.1 eV per atom below their measured enthalpies, and made volumes 5% too small, on average. Its competing phases and elements may have used any of our builds. Put on one zero, their energies agreed within 0.13 meV per atom in nine of ten, but about one magnetic run in fifty ended in another state."}, "notes": ["The hull is built from a list of measured and predicted phases of these elements, in the same method. Most of those were relaxed by a learned potential and then loosely by DFT, which in a few left the potential's cell as it was.", "The formation energy leaves out zero-point energy, which matters with so much hydrogen.", "The cohesive energy is relative to free atoms, and not to free molecules.", "An organic compound can lie far above the hull and still keep, since its bonds change only over high barriers.", "The groups are judged by their atoms' distances, and leave out bonds to metals.", "A label such as C1 counts that element's sites, in the structure's order.", "The formation energy is relative to graphite, H₂ molecules, N₂ molecules, orthorhombic S₈ and solid Br₂.", "Our list of phases has no other structure of this formula, so none was compared.", "In a crystal of molecules, the gap in r²SCAN+rVV10 was typically 35 to 45% narrower than by G₀W₀ in our tests."], "structure": {"cell": {"a": 6.865, "b": 6.936, "c": 13.515, "alpha": 88.35, "beta": 89.91, "gamma": 79.36}, "sites": [["C", "2i", 0.0044, 0.2562, 0.1798], ["C", "2i", 0.019, 0.2482, 0.5662], ["C", "2i", 0.0281, 0.7424, 0.004], ["C", "2i", 0.0551, 0.2366, 0.6671], ["C", "2i", 0.0893, 0.2217, 0.0862], ["C", "2i", 0.1041, 0.7196, 0.2677], ["C", "2i", 0.1056, 0.7196, 0.1619], ["C", "2i", 0.1205, 0.2253, 0.2646], ["C", "2i", 0.1746, 0.6971, 0.4707], ["C", "2i", 0.2936, 0.152, 0.0795], ["C", "2i", 0.2954, 0.6628, 0.1243], ["C", "2i", 0.2982, 0.6645, 0.306], ["C", "2i", 0.3227, 0.1573, 0.2555], ["C", "2i", 0.3349, 0.6539, 0.4073], ["C", "2i", 0.4109, 0.1187, 0.1638], ["H", "2i", 0.0549, 0.2553, 0.3366], ["H", "2i", 0.1419, 0.2142, 0.5152], ["H", "2i", 0.1534, 0.6891, 0.8128], ["H", "2i", 0.204, 0.1929, 0.6964], ["H", "2i", 0.2006, 0.6885, 0.5499], ["H", "2i", 0.3588, 0.1262, 0.007], ["H", "2i", 0.4311, 0.9357, 0.8417], ["H", "2i", 0.4849, 0.6144, 0.4359], ["N", "2i", 0.0423, 0.2365, 0.9063], ["S", "2i", 0.288, 0.6645, 0.9983], ["S", "2i", 0.478, 0.6139, 0.2132], ["Br", "2i", 0.4842, 0.1231, 0.3708]], "relaxed_in": "r²SCAN+rVV10", "before_relaxation": {"source": "a measured one from the Crystallography Open Database", "space_group": "P-1", "cell": {"a": 6.884, "b": 7.035, "c": 13.579, "alpha": 88.34, "beta": 89.96, "gamma": 79.15}, "sites": [["C", "2i", 0.0035, 0.2595, 0.1803], ["C", "2i", 0.0196, 0.2454, 0.5697], ["C", "2i", 0.0291, 0.7422, 0.0031], ["C", "2i", 0.0544, 0.2342, 0.6694], ["C", "2i", 0.0878, 0.2227, 0.0876], ["C", "2i", 0.1037, 0.7212, 0.2659], ["C", "2i", 0.1073, 0.7199, 0.1603], ["C", "2i", 0.1186, 0.2288, 0.2642], ["C", "2i", 0.1733, 0.6998, 0.4677], ["C", "2i", 0.2903, 0.1524, 0.0816], ["C", "2i", 0.2937, 0.6649, 0.1236], ["C", "2i", 0.2962, 0.6663, 0.305], ["C", "2i", 0.3199, 0.1599, 0.2566], ["C", "2i", 0.3326, 0.6563, 0.4051], ["C", "2i", 0.4071, 0.1198, 0.1656], ["H", "2i", 0.0614, 0.2543, 0.3256], ["H", "2i", 0.1252, 0.2164, 0.5264], ["H", "2i", 0.1318, 0.6948, 0.8146], ["H", "2i", 0.1827, 0.1971, 0.6937], ["H", "2i", 0.1942, 0.6928, 0.5355], ["H", "2i", 0.348, 0.127, 0.0202], ["H", "2i", 0.4578, 0.9283, 0.839], ["H", "2i", 0.4608, 0.6212, 0.4297], ["N", "2i", 0.0428, 0.2354, 0.9083], ["S", "2i", 0.2885, 0.6649, 0.9978], ["S", "2i", 0.4776, 0.6146, 0.2124], ["Br", "2i", 0.48, 0.1247, 0.3711]]}}, "values": {"formation_energy_eV_per_atom": 0.073, "energy_above_hull_meV_per_atom": 254, "cohesive_energy_eV_per_atom": 5.36, "band_gap_eV": 2.23, "gap_is_direct": true, "least_direct_gap_eV": 2.23, "density_g_per_cm3": 1.82, "volume_Å3_per_atom": 11.71, "magnetic_order": "none", "covalent_groups_of_non_metals_per_formula_unit": {"C15H8BrNS2": 1}, "dimensions_of_bonding": 0, "is_polar": false, "nearest_neighbours_Å": {"C–H": 1.08, "C–N": 1.31, "C–C": 1.38, "C–S": 1.7, "C–Br": 1.9}, "neighbours": {"C1, C2, C4, C8, C9, C10, C14 and C15": "1 H at 1.08 to 1.09 Å and 2 C at 1.38 to 1.40 Å (C–C–C 118 to 121°)", "C3": "1 N at 1.31 Å, 1 C at 1.45 Å (N–C–C 125°) and 1 S at 1.77 Å", "C5 and C6": "3 C at 1.40 to 1.45 Å", "C7": "1 N at 1.36 Å and 2 C at 1.39 and 1.43 Å", "C11": "1 C at 1.39 Å and 2 S at 1.70 and 1.72 Å", "C12": "2 C at 1.39 and 1.41 Å (121° apart) and 1 S at 1.76 Å", "C13": "2 C at 1.39 Å (122° apart) and 1 Br at 1.90 Å", "H1, H2, H3, H4, H5, H6, H7 and H8": "1 C at 1.08 to 1.09 Å", "N": "2 C at 1.31 and 1.36 Å (111° apart)", "S1 and S2": "2 C at 1.70 to 1.77 Å (89 to 90° apart)", "Br": "1 C at 1.90 Å"}, "lowest_mixture_of_other_formulas": [{"formula": "C", "share_of_atoms": 0.518}, {"formula": "NH4Br", "space_group": "P-43m", "share_of_atoms": 0.222, "formation_energy_eV_per_atom": -0.6, "structure_is_from": "the Materials Project"}, {"formula": "CH4", "space_group": "I-43m", "share_of_atoms": 0.185, "formation_energy_eV_per_atom": -0.258, "structure_is_from": "the Materials Project"}, {"formula": "S", "share_of_atoms": 0.074}], "energy_above_that_mixture_meV_per_atom": 254}, "measured": ["Measured at 100 K: a = 6.884 Å, b = 7.035 Å, c = 13.579 Å, α = 88.34°, β = 89.96° and γ = 79.15° (Zhou et al., Organic & biomolecular chemistry, 2019; COD 7156719). The relaxed volume is 2.1% smaller. In the measured cell, the relaxed fractional coordinates put every atom but H within 0.06 Å of its measured place, and every H within 0.21 Å. A measured place of H is often rough, above all where it was found with X-rays, which hardly see H and put it too near the atom that it is bonded to."], "notes_on_the_results": {"notes": ["DFT reaches this structure both by itself and after a learned potential has taken the relaxation's first steps. No distortion of lower symmetry was looked for, except any that an order of spins or orbitals brings, so the crystal may be unstable against one.", "The strongest bonds, judged by their lengths, form separate C₁₅H₈NS₂Br groups, and the shortest contact between those is H–H at 2.30 Å. Between atoms other than H it is S–S at 3.35 Å.", "No moments survive from a start with parallel spins.", "The band gap is direct, at the zone-boundary point k = (0.5, 0, −0.5). The valence bands are as high at a point near k = (0.28, 0, −0.42), to within 0.01 eV. Here k is in the reciprocal axes of the conventional cell."]}, "run_times": {"relaxation_and_ground_state": ["The learned potential PET-MAD, first guess at the structure, which DFT may not use (54 atoms): 23 s on 4 vCPUs (Intel Xeon).", "r²SCAN+rVV10 single point, 2 runs (54 atoms, spin-polarised): 11 s (18 k-points) and 13 s (16 k-points) on 16 vCPUs (AMD EPYC).", "r²SCAN+rVV10 relaxation, 5 runs (54 atoms): from 8 s (18 k-points, 2 steps) to 30 s (18 k-points, 13 steps) on 16 vCPUs, summing to 99 s.", "r²SCAN+rVV10 single point with band energies, 3 runs (54 atoms, 18 k-points): from 12 s (bands at 15 k-points) to 20 s (bands at 69 k-points) on 16 vCPUs (AMD EPYC), summing to 51 s.", "Together these used 48 vCPU-minutes."]}}